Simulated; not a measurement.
{"subject": "SnO₂ with Si on 4.17% of the Sn sites (1.1×10²¹ cm⁻³)", "series": ["Dopants on 4.17% of the Sn sites of SnO₂ (1.1×10²¹ cm⁻³)", "Si on Sn in SnO₂"], "host": {"name": "SnO₂", "space_group": "P4_2/mnm", "conventional_vectors_ang": {"a": [4.759, 0.0, 0.0], "b": [0.0, 4.759, 0.0], "c": [0.0, 0.0, 3.201]}, "about": "Its lattice was relaxed beforehand in our DFT code, with r²SCAN.", "conduction_edge_at": "Γ", "valence_edge_at": "Γ"}, "cell": {"about": "One neutral dopant in a periodic cell with the undoped lattice, so the dopants form an ordered array, all of them substitutional, with no pairs, clusters or compensating defects. It doesn't show whether so much can be dissolved, or how much of it would be active in a real sample. In particular, one neutral dopant can't form a negative DX centre by taking another's electron.", "formula": "Sn23O48Si", "nearest_dopants_apart_ang": 9.5, "vectors_ang": [[0.0, 9.519, 0.0], [-9.519, 0.0, 0.0], [4.759, 4.759, 9.603]]}, "structure": {"method": "r²SCAN in VASP 6.6.1 (our patched build), on a k-mesh of 3×3×3, through Γ, with our own optimiser. PBEsol first relaxed 6 starts with no symmetry in a cell of 72 atoms: the dopant on its site, with its neighbours moved out or in, with a bond broken in either of two ways, and shaken. r²SCAN then relaxed the lowest few there, each with the symmetry that it nearly had, and the best once more with no symmetry and a bond stretched. A form with less symmetry is taken only if it's lower by about 0.03 eV. In r²SCAN, a dopant whose valence differs from the replaced atom's began with a moment, and unless one is given lost it, or was lower without it. A hybrid's own relaxation, which wasn't run, might trap a carrier that this leaves free.", "site": "Sn site, beside 6 O", "point_group": "mmm", "keeps_the_site's_symmetry": true, "dopant's_move_ang": 0.0, "bonds_ang": ["O 1.847", "O 1.847", "O 1.847", "O 1.847", "O 1.881", "O 1.881"], "the_replaced_atom's_bonds_ang": ["O 2.058", "O 2.058", "O 2.067", "O 2.067", "O 2.067", "O 2.067"], "atoms_near_the_dopant_ang": ["Si 0.000 0.000 0.000", "O -0.859 0.859 1.391", "O -0.859 0.859 -1.391", "O 0.859 -0.859 1.391", "O 0.859 -0.859 -1.391", "O 1.330 1.330 0.000", "O -1.330 -1.330 0.000", "Sn 0.000 0.000 -3.114", "Sn 0.000 0.000 3.114", "O -3.339 1.477 0.000", "O -1.477 3.339 0.000", "O 1.477 -3.339 0.000", "O 3.339 -1.477 0.000", "Sn 2.330 2.330 1.578", "Sn 2.330 2.330 -1.578", "Sn -2.330 -2.330 1.578", "Sn -2.330 -2.330 -1.578", "Sn -2.349 2.349 1.576", "Sn -2.349 2.349 -1.576", "Sn 2.349 -2.349 1.576", "Sn 2.349 -2.349 -1.576", "O 1.439 1.439 -3.197", "O -1.440 -1.439 3.197", "O -1.439 -1.440 -3.197", "O 1.440 1.440 3.197"]}, "lattice_strain": {"method": "r²SCAN in VASP 6.6.1 (our patched build): the doped cell's stress, less the undoped cell's and corrected for the plane waves' cutoff and the forces left on its atoms, over the host's stiffness. This is the strain that would free the cell, to first order, averaged over the dopant's orientations. It includes the free carriers' own effect. The bands below are at the undoped lattice, and the gap's further change is the undoped host's under this strain, in r²SCAN.", "known_error": "Against measured lattices, for 17 dopants in Si, Ge, diamond, GaAs, GaSb and two oxides, the median error in the strain over the dopants' density was 0.25 Å³, or 9%, with every sign right, which passed our check. In those oxides, Nb's in SrTiO₃ was 1% too large, and Sn's in In₂O₃ 37% too small. It has no layered host.", "mean_linear_strain_percent": -0.524, "by_axis_percent": {"across c": -0.452, "along c": -0.668}, "linear_strain_over_the_dopants'_density_ang3": -4.56, "gap's_further_change_eV": 0.188}, "bands": {"method": "Each method is a self-consistent run in VASP 6.6.1 (our patched build) on the structure above, with a Gaussian smearing of 0.08 eV and no spin–orbit coupling. Our own script unfolds its orbitals by projecting them on the host's Bloch states. A doped cell's band edge is where most of the weight of the host's edge state has gone, so the dopant's own states may lie in the gap beyond it. Where the dopant splits degenerate states, an edge or valley is the mean of those that fold onto one k-point of the cell. Changes are from the same cell with no dopant, and an edge's own shift is against the mean potential at the cores of the host's atoms beyond the dopant's neighbours. A share on an atom is that of the weight within all the atoms' spheres. Carriers count as free where over half of their orbital (or 35%, if that gives a whole number of them) lies on the host's few states nearest the edge, or nearly all on its nearest dozen, and the edge itself holds some. Two filled orbitals that share one such state evenly count as one. The plane waves reach 430 eV, with the PAW files O_GW, Si_GW and Sn_d. The array folds host states near the conduction edge onto each other, and the dopant's self-consistent potential mixes them. The scattering potential is the root-mean-square matrix element between those that first become nearly level, about 1.50 eV from the edge and 0.65 Å⁻¹ apart, times the cell's volume. Where a second band is nearly level at the same wavevector, the mean includes the element with it too, which may be zero by symmetry. In the Born approximation the rate of scattering between them goes as its square. It isn't a mobility, and says nothing of scattering between other states. It's left out where the dopant mixes them strongly with further levels.", "known_error": "For 11 isovalent dopants in tetrahedral hosts and In₂O₃, HSE06's change of gap, with the lattice free, always had the measured sign, and a median error of 0.02 eV, or 18% (15 to 34% in the meta-GGAs). It missed our check on the differences between one host's dopants. In our tests on F in ZnO and Al in Si, a cutoff of 620 eV with finer grids moved the meta-GGAs' change of gap, Fermi level and mass by at most 1%. For Al in 54 atoms of Si, a finer k-mesh moved HSE06's by 3%, 1% and under 1%. The array's shape matters. For 147 dopants in two shapes of cell, scaled to one concentration, r²SCAN's change of gap differed by a median of 0.012 eV (28% of it), and for one in ten by over 0.04 eV, or more than its own size.", "HSE06, a screened hybrid": {"k_mesh": "2×2×2, shifted off Γ", "spin": "It was run without spin.", "outcome": "It gives no free carriers.", "undoped_gap_eV": 2.828, "gap_change_eV": -0.203, "conduction_edge": {"shift_eV": -0.044, "weight_kept_percent": 99, "on_the_dopant_percent": 1.3}, "valence_edge": {"shift_eV": 0.159, "weight_kept_percent": 84, "on_the_dopant_percent": 0.0, "split_between": [{"shift_eV": -0.284, "weight_percent": 12}, {"shift_eV": 0.159, "weight_percent": 84}]}, "gap_between_the_cell's_filled_and_empty_bands_at_the_k_points_run_eV": 2.625, "conduction_band_at_the_level_that_one_electron_for_each_dopant_would_reach": {"slope_over_the_undoped_band's": 0.99, "with_only_the_seven_nearest_put_down_to_the_array": 0.99, "with_the_array's_own_slowing": 0.99, "weight_kept_percent": 99, "on_the_dopant_percent": 0.9, "mostly_in_its_shell": "s", "on_the_replaced_atom_when_undoped_percent": 2.3}, "scattering_potential_for_electrons_eV_ang3": 55.0}, "r²SCAN, a meta-GGA": {"k_mesh": "4×4×4, shifted off Γ", "spin": "It was run without spin.", "outcome": "It gives no free carriers.", "undoped_gap_eV": 1.787, "gap_change_eV": -0.197, "conduction_edge": {"shift_eV": -0.045, "weight_kept_percent": 99, "on_the_dopant_percent": 1.4}, "valence_edge": {"shift_eV": 0.152, "weight_kept_percent": 85, "on_the_dopant_percent": 0.0, "split_between": [{"shift_eV": -0.285, "weight_percent": 12}, {"shift_eV": 0.152, "weight_percent": 85}]}, "gap_between_the_cell's_filled_and_empty_bands_at_the_k_points_run_eV": 1.591, "conduction_band_at_the_level_that_one_electron_for_each_dopant_would_reach": {"slope_over_the_undoped_band's": 0.99, "with_only_the_seven_nearest_put_down_to_the_array": 0.99, "with_the_array's_own_slowing": 0.98, "weight_kept_percent": 98, "on_the_dopant_percent": 0.9, "mostly_in_its_shell": "s", "on_the_replaced_atom_when_undoped_percent": 2.2}, "scattering_potential_for_electrons_eV_ang3": 51.0}, "TASK, a meta-GGA made for band gaps": {"k_mesh": "4×4×4, shifted off Γ", "spin": "It was run without spin.", "outcome": "It gives no free carriers.", "undoped_gap_eV": 2.653, "gap_change_eV": -0.212, "conduction_edge": {"shift_eV": -0.04, "weight_kept_percent": 99, "on_the_dopant_percent": 1.2}, "valence_edge": {"shift_eV": 0.172, "weight_kept_percent": 83, "on_the_dopant_percent": 0.0, "split_between": [{"shift_eV": -0.271, "weight_percent": 13}, {"shift_eV": 0.172, "weight_percent": 83}]}, "gap_between_the_cell's_filled_and_empty_bands_at_the_k_points_run_eV": 2.441, "conduction_band_at_the_level_that_one_electron_for_each_dopant_would_reach": {"slope_over_the_undoped_band's": 0.99, "with_only_the_seven_nearest_put_down_to_the_array": 0.99, "with_the_array's_own_slowing": 0.98, "weight_kept_percent": 98, "on_the_dopant_percent": 0.8, "mostly_in_its_shell": "s", "on_the_replaced_atom_when_undoped_percent": 2.3}, "scattering_potential_for_electrons_eV_ang3": 58.0}, "LAK, a meta-GGA made for gaps and bonding": {"k_mesh": "4×4×4, shifted off Γ", "spin": "It was run without spin.", "outcome": "It gives no free carriers.", "undoped_gap_eV": 2.197, "gap_change_eV": -0.219, "conduction_edge": {"shift_eV": -0.057, "weight_kept_percent": 99, "on_the_dopant_percent": 1.4}, "valence_edge": {"shift_eV": 0.162, "weight_kept_percent": 84, "on_the_dopant_percent": 0.0, "split_between": [{"shift_eV": -0.27, "weight_percent": 13}, {"shift_eV": 0.162, "weight_percent": 84}]}, "gap_between_the_cell's_filled_and_empty_bands_at_the_k_points_run_eV": 1.977, "conduction_band_at_the_level_that_one_electron_for_each_dopant_would_reach": {"slope_over_the_undoped_band's": 0.99, "with_only_the_seven_nearest_put_down_to_the_array": 0.99, "with_the_array's_own_slowing": 0.99, "weight_kept_percent": 99, "on_the_dopant_percent": 0.9, "mostly_in_its_shell": "s", "on_the_replaced_atom_when_undoped_percent": 2.3}, "scattering_potential_for_electrons_eV_ang3": 53.0}, "agreement": "The methods agree on the number of free carriers. At the undoped lattice the gap narrows in HSE06, r²SCAN, TASK and LAK."}, "run_times": ["PBEsol relaxation of a doped cell in VASP, 6 runs (72 atoms): 338 to 903 s each on 8 vCPUs (AMD EPYC, Intel Xeon).", "r²SCAN relaxation of a doped cell in VASP, 3 runs (72 atoms): 800 to 2,297 s each on 32 vCPUs (Intel Xeon).", "r²SCAN stress of the doped cell in VASP (72 atoms): 1,448 s on 32 vCPUs (Intel Xeon).", "r²SCAN stress of the undoped cell in VASP (72 atoms): 1,057 s on 32 vCPUs (AMD EPYC).", "r²SCAN bands of the doped cell in VASP (72 atoms): 511 s on 32 vCPUs (Intel Xeon).", "r²SCAN bands of the undoped cell in VASP (72 atoms): 1,164 s on 32 vCPUs (AMD EPYC).", "TASK bands of the doped cell in VASP (72 atoms): 866 s on 32 vCPUs (AMD EPYC).", "TASK bands of the undoped cell in VASP (72 atoms): 666 s on 32 vCPUs (AMD EPYC).", "LAK bands of the doped cell in VASP (72 atoms): 626 s on 32 vCPUs (AMD EPYC).", "LAK bands of the undoped cell in VASP (72 atoms): 1,071 s on 32 vCPUs (Intel Xeon).", "HSE06 bands of the doped cell in VASP (72 atoms): 6,369 s on 32 vCPUs (AMD EPYC).", "HSE06 bands of the undoped cell in VASP (72 atoms): 6,934 s on 32 vCPUs (AMD EPYC)."]}